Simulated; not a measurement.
{"formula": "FeNi2Pt", "space_group": "I4/mmm", "property": "relaxed structure and formation energy", "method": {"name": "r²SCAN", "program": "dft", "known_error": "On magnetic metals in our tests, it missed measured formation enthalpies by 0.08 eV per atom and volumes by 2% on average. Its competing phases and elements may have used any of our builds. Put on one zero, their energies agreed within 0.13 meV per atom in nine of ten, but about one magnetic run in fifty ended in another state."}, "notes": ["A learned potential took the relaxation's first steps, and DFT finished it. No distortion of lower symmetry was looked for, except any that an order of spins or orbitals brings, so the crystal may be unstable against one.", "The values with spin–orbit coupling rest on a further run, with no atom moved and the spins started along c. All the others leave it out.", "The hull is built from a list of measured and predicted phases of these elements, in the same method. Most of those were relaxed by a learned potential and then loosely by DFT, which in a few left the potential's cell as it was.", "In our tests the cohesive energies of 22 transition metals missed by 0.4 eV per atom on average, and a compound carries its elements' errors in proportion.", "The states at the Fermi level are averaged over about 0.1 eV.", "The formation energy is relative to ferromagnetic bcc Fe, ferromagnetic fcc Ni and fcc Pt.", "r²SCAN puts the magnetic metals Cr, Fe and Co too low in energy beside many of their compounds, so one that has been made can seem unstable, most of all where that element is among its competing phases. In our tests, the formation energies of CoSb, Co₂P, Zr₂Co, HfCo₂, FeGe, FeSi and Cr₃Si lay about 0.1 to 0.2 eV per atom above measured ones, but those of Pt's alloys with Cr or Fe (CrPt₃, FePt, FePt₃ and Fe₃Pt) lay about as far below.", "r²SCAN can give a metal moments that are too large, or that the real one lacks, and can choose the wrong order."], "values": {"formation_energy_eV_per_atom": -0.192, "energy_above_hull_meV_per_atom": 51, "cohesive_energy_eV_per_atom": 5.1, "band_gap_eV": 0.0, "states_at_fermi_level_per_eV_per_atom": 0.87, "unenhanced_sommerfeld_coefficient_mJ_per_K2_per_mol_of_atoms": 2.06, "density_g_per_cm3": 12.49, "volume_Å3_per_atom": 12.24, "magnetic_order": "ferromagnetic", "kind_of_order_is_decided_in_this_method": true, "net_moment_μB_per_formula_unit": 5.06, "formation_energy_with_spin_orbit_eV_per_atom": -0.188, "band_gap_with_spin_orbit_eV": 0.0, "states_at_fermi_level_with_spin_orbit_per_eV_per_atom": 0.86, "dimensions_of_bonding": 3, "is_polar": false, "nearest_neighbours_Å": {"Fe–Ni": 2.58, "Ni–Pt": 2.58}, "neighbours": {"Fe": "8 Ni at 2.58 Å and 4 Pt at 2.59 Å [cuboctahedron]", "Ni": "4 Fe at 2.58 Å, 4 Pt at 2.58 Å and 4 Ni at 2.59 Å [cuboctahedron]", "Pt": "8 Ni at 2.58 Å and 4 Fe at 2.59 Å [cuboctahedron]"}, "shortest_distances_of_other_pairs_Å": {"Fe–Fe": 3.67, "Pt–Pt": 3.67}, "lowest_mixture_of_other_formulas": [{"formula": "Fe2Ni3Pt3", "space_group": "Pmmm", "share_of_atoms": 0.5, "formation_energy_eV_per_atom": -0.266, "structure_is_from": "Alexandria"}, {"formula": "Fe2Ni5Pt", "space_group": "Pbam", "share_of_atoms": 0.5, "formation_energy_eV_per_atom": -0.176, "structure_is_from": "Alexandria"}], "energy_above_that_mixture_meV_per_atom": 29}, "structure": {"cell": {"a": 3.666, "c": 7.286}, "sites": [["Fe", "2a", 0, 0, 0], ["Ni", "4d", 0, 0.5, 0.25], ["Pt", "2b", 0, 0, 0.5]], "relaxed_in": "r²SCAN", "before_relaxation": {"source": "a calculated one from the Alexandria database", "space_group": "I4/mmm", "cell": {"a": 3.7, "c": 7.316}, "sites": [["Fe", "2a", 0, 0, 0], ["Ni", "4d", 0, 0.5, 0.25], ["Pt", "2b", 0, 0, 0.5]]}}, "notes_on_the_results": {"notes": ["The crystal lies 51 meV per atom above another structure of this formula, one from Alexandria in space group P4/mmm. That structure has a formation energy of −0.242 eV per atom and 12.2 Å³ per atom, and is listed with 4 atoms in its primitive cell. On its own mesh of k-points, that structure's gap is zero in r²SCAN."]}, "run_times": {"relaxation_and_ground_state": ["The learned potential PET-OMat, first guess at the structure, which DFT may not use (4 atoms): 6 s on 4 vCPUs (AMD EPYC).", "r²SCAN single point, 11 runs: from 5 s (4 atoms, 200 k-points, spin-polarised) to 52 s (16 atoms, 200 k-points, spin-polarised, light settings) on 4 vCPUs, summing to 2.7 min.", "r²SCAN single point, 4 runs (spin-polarised): from 4 s (8 atoms, 500 k-points, light settings) to 37 s (16 atoms, 256 k-points, light settings) on 16 vCPUs, summing to 62 s.", "r²SCAN relaxation (4 atoms, 800 k-points, spin-polarised, 5 steps): 16 s on 4 vCPUs (Intel Xeon).", "r²SCAN relaxation, 3 runs (spin-polarised): from 13 s (8 atoms, 392 k-points, 5 steps) to 49 s (8 atoms, 400 k-points, 6 steps) on 16 vCPUs (Intel Xeon), summing to 76 s.", "r²SCAN single point with band energies (4 atoms, 4,500 k-points, bands at 392 k-points, spin-polarised): 16 s on 16 vCPUs (Intel Xeon).", "r²SCAN single point with density of states (4 atoms, 3,456 k-points, spin-polarised): 6 s on 16 vCPUs (AMD EPYC).", "r²SCAN+SOC single point with density of states (4 atoms, 3,456 k-points): 26 s on 16 vCPUs (Intel Xeon).", "Together these used 62 vCPU-minutes."]}}